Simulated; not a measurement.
{"formula": "BaI2", "space_group": "Pnma", "property": "relaxed structure and ground state", "method": {"name": "r²SCAN+D3", "program": "dft", "in_general": "The crystal is relaxed with density functional theory in a plane-wave PAW code, using r²SCAN+D3, with spin. That is r²SCAN, a meta-GGA functional, with the D3(BJ) correction for dispersion forces. DFT starts from a learned potential's guess (PET-MAD or PET-OMat) where that lies near the starting structure, and from the starting structure too where the guess goes far. A few collinear magnetic orders are tried wherever a moment survives, and the relaxation keeps the starting symmetry unless such an order lowers it. All this is at 0 K, for perfectly ordered crystals, without zero-point energy, spin–orbit coupling or a Hubbard U. D3 adds an attraction between pairs of atoms, whose strength goes by their elements and their numbers of neighbours. It is used with Becke–Johnson damping and without its three-body term. D4 has one, but its pair terms differ too, since they depend on charges and have other fitted numbers. In the binding between layers, chains or molecules, that difference outweighed the triples in about half of 38 crystals that we compared. For some elements the pairs' strength can change abruptly with the number of neighbours, which put steps of up to 75 meV per atom in the energies of their measured crystals as we scaled the cells. Such steps turned up with Cr, Mn, Fe, Co, Ni, Ge, Mo, Tc, Ru, Pd, In, Sn, W, Re, Tl and Pb, though seldom with some of them.", "caveats": ["Spin–orbit coupling, which is left out, may narrow this gap. In our tests on 207 iodides, pooled over methods from PBE and r²SCAN to hybrids and G₀W₀, it took 0.2 eV off the gap in the median, and up to 0.5."]}, "values": {"volume_Å3_per_atom": 42.12, "density_g_per_cm3": 5.14, "formation_energy_eV_per_atom": -2.106, "band_gap_eV": 3.76, "least_direct_gap_eV": 3.76, "magnetic_order": "none"}, "structure": {"cell": {"a": 8.909, "b": 5.296, "c": 10.712}, "sites": [["Ba", "4c", 0.2485, 0.25, 0.1197], ["I", "4c", 0.026, 0.25, 0.8324], ["I", "4c", 0.1436, 0.25, 0.4301]], "relaxed_in": "r²SCAN+D3", "starting_structure": "a measured one from the Crystallography Open Database", "before_relaxation": {"space_group": "Pnma", "cell": {"a": 8.922, "b": 5.304, "c": 10.695}, "sites": [["Ba", "4c", 0.2366, 0.25, 0.1215], ["I", "4c", 0.029, 0.25, 0.8387], ["I", "4c", 0.1393, 0.25, 0.4265]]}}, "measured": ["Measured at an unlisted temperature: a = 8.922 Å, b = 5.304 Å and c = 10.695 Å (Brackett et al., Journal of Physical Chemistry 67, 2132, 1963; COD 1527184). The relaxed volume is 0.1% smaller. In the measured cell, the relaxed fractional coordinates put every atom within 0.11 Å of its measured place."], "notes_on_the_results": {"notes": ["Relaxed BaI₂: space group Pnma, 12 atoms in the primitive cell, 42.12 Å³ per atom, 5.14 g/cm³", "Neighbours: Ba has 9 I at 3.45 to 4.03 Å. I1 has 5 Ba (2 at 3.64, 1 at 3.66 and 2 at 4.03 Å). I2 has 4 Ba (1 at 3.45, 2 at 3.47 and 1 at 3.56 Å).", "Formation energy: −2.106 eV per atom, from bcc Ba (space group Im-3m) and solid I₂ (space group Cmce).", "Magnetism: no moments survive from a start with parallel spins.", "Band gap (r²SCAN+D3): 3.76 eV, direct, at Γ. Spin–orbit coupling, which is left out, may narrow this gap. In our tests on 207 iodides, pooled over methods from PBE and r²SCAN to hybrids and G₀W₀, it took 0.2 eV off the gap in the median, and up to 0.5."]}, "run_times": {"this_calculation": ["r²SCAN+D3 single point (12 atoms, 24 k-points, spin-polarised): 19 s on 4 vCPUs (AMD EPYC).", "r²SCAN+D3 relaxation (12 atoms, 24 k-points, 6 steps): 19 s on 4 vCPUs (AMD EPYC).", "r²SCAN+D3 relaxation (12 atoms, 90 k-points, 2 steps): 21 s on 16 vCPUs (Intel Xeon).", "r²SCAN+D3 single point with band energies (12 atoms, 24 k-points, bands at 58 k-points): 11 s on 16 vCPUs (AMD EPYC).", "r²SCAN+D3 single point with band energies (12 atoms, 24 k-points, bands at 14 k-points): 12 s on 4 vCPUs (AMD EPYC).", "s-dftd3, D3 dispersion energies at several volumes (12 atoms): 1 s on 4 vCPUs (AMD EPYC).", "Together these used 12 vCPU-minutes."]}}